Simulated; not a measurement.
{"material": "amorphous SiO₂/largely crystalline HfO₂ with an oxide layer of 50% La and 50% Pr", "family": "dipole layers between amorphous silica and largely crystalline hafnia", "design": {"dopant": "Pr", "codopant": "La", "share": 50}, "added_cations_1e14_per_cm2": {"La": 3.63, "Pr": 3.63}, "method": "Learned potentials made this structure. NEP89 quenched the two films, and PET-MAD relaxed them, and then, with every mass set to 25 u, melted the middle of the stack at 5000 K, held it at 3200 K for 4.5 ps, cooled it to 1400 K in 9 ps and then to 100 K, and relaxed it. r²SCAN in our DFT code at 500 eV (PAW, Γ point, dipole correction) then relaxed it for up to 12 steps, towards 0.12 eV/Å. Atoms tagged 0 stayed where the potentials put them, and those tagged 2 moved as one body. The undoped stacks' and crystalline oxides' values were calculated beforehand in our DFT code, with the same PAW files. A threshold shift is the vacuum step of a blank, which is the same stack with a layer of HfO₂, less this stack's. The learned potential is poor for open 4f shells, so it melted La in place of Pr, and only the DFT relaxation tells the two apart. There Pr is trivalent, with its 4f electrons held in the core, so their levels are left out of the gap.", "check_against_measurements": "This method missed its check: for six elements, differences between mean shifts were 0.32 V off, where 0.25 was allowed and predicting no change gives 0.44. That supports a large change's direction, and not its size. The other quantities are unchecked. No measured shift was compared for Pr.", "limits": "There is no silicon channel, gate metal or fixed charge, and the layer was put at the interface by hand. The potentials have no explicit long-range electrostatics. PET-MAD's energies favour large dipoles more than r²SCAN's do, so it probably exaggerates differences between layers. The slab's free faces can set its gap. The melt's height is fixed by an assumed volume for each oxide, which the added thickness mostly repeats.", "note": "This is one small glass. Its step scatters from glass to glass by 0.6 to 1.2 V, depending on the layer, so only the mean of many is a prediction. A state's shares are as our DFT code divides it among the atoms, and another division would give other shares.", "caution": "Some of these results are doubtful; see the notes after them.", "zero_of_the_shifts": "The blank only adds HfO₂ to HfO₂, which should shift nothing, yet its vacuum step lies 0.26 ± 0.05 V from that of the stack with no layer, for an unknown cause. So the zero of these shifts is unsure by about that much, and those from the blank were mostly more negative than the measured ones.", "threshold_shift_of_all_cells_V": {"mean": -0.665, "standard_error": 0.074, "cells": 126, "mean_from_the_stack_with_no_layer": -0.4}, "r2SCAN": {"vacuum_step_hafnia_less_silica_eV": -0.065, "slab_gap_eV": 3.816, "highest_filled_state_shares": {"O": 0.94, "Si": 0.0, "Hf": 0.05, "La": 0.0, "Pr": 0.0}, "lowest_empty_state_shares": {"O": 0.54, "Si": 0.08, "Hf": 0.0, "La": 0.14, "Pr": 0.24}, "threshold_shift_V": -1.764, "largest_force_left_eV_per_angstrom": 0.115, "dopants": {"La": {"effective_coordination_number": 5.69, "oxygen_bond_angstrom": 2.452, "share_of_its_oxygens_on_Si": 0.26, "share_of_its_oxygens_on_Hf": 0.78}, "Pr": {"effective_coordination_number": 5.51, "oxygen_bond_angstrom": 2.449, "share_of_its_oxygens_on_Si": 0.73, "share_of_its_oxygens_on_Hf": 0.36}}, "Si_O_Si_bridges": 39, "oxygens_on_one_Si": 18, "O_O_bonds": 0}, "structure_from_the_learned_potentials": {"cell_angstrom": [10.5, 10.5, 29.0], "elements": "O O Si O O Si O O O O Si Si O Si O O Si Si Si O Si O O O Si Si O O O O Si Si O O O O Si O O O O O Si O Si Si O Si O O O O Si O O O O O O O O Si O Si Si Si O O Si O O O O O Hf O O O O O O Hf Hf Hf Hf O Hf Hf O O O O O O O Hf O Hf O O O O O O Hf O Hf Hf O O Hf O Hf O O O O O Hf Hf Hf O O Hf O O O Hf O O O Hf Hf O O Hf O O O O Hf Hf O O La O La La Pr O O O O O O Pr O O Pr Pr O O La O", "tags": "10011100110111100111001010010100011010000001010000110001011001111111010121122121211112211111222221211221122211222122111111112222111221221211222211111111111111111111", "positions_angstrom": [[5.591, 5.896, 15.975], [4.109, 6.675, 7.183], [1.584, 4.051, 7.706], [5.954, 8.732, 11.452], [3.924, 5.509, 10.457], [2.534, 4.6, 10.67], [2.352, 7.379, 5.43], [8.678, 5.124, 7.323], [1.88, 1.395, 9.178], [7.496, 1.912, 13.679], [1.629, 8.667, 6.15], [5.042, 9.293, 14.699], [9.706, 5.722, 13.018], [1.668, 8.709, 9.421], [3.083, 3.196, 11.255], [1.655, 8.47, 7.776], [7.398, 9.168, 8.239], [8.723, 1.134, 12.918], [7.483, 9.056, 11.244], [4.541, 6.286, 13.427], [3.836, 0.393, 6.008], [2.869, 3.189, 7.238], [9.78, 0.548, 14.013], [0.127, 3.354, 7.542], [0.939, 5.65, 13.205], [7.943, 5.652, 5.959], [7.91, 9.407, 5.139], [0.385, 9.576, 9.933], [6.96, 10.434, 7.319], [1.903, 7.474, 10.404], [5.672, 6.67, 7.603], [6.789, 10.482, 5.698], [5.194, 10.15, 5.458], [3.076, 9.579, 9.611], [5.526, 3.426, 10.296], [5.534, 3.272, 6.364], [8.588, 5.886, 14.306], [0.074, 8.82, 5.662], [6.182, 8.06, 8.298], [6.534, 6.389, 6.271], [7.602, 4.289, 5.087], [2.514, 9.981, 5.756], [3.943, 3.288, 6.008], [4.373, 1.141, 10.2], [9.007, 8.393, 5.865], [4.52, 2.445, 11.111], [3.984, 0.674, 7.613], [2.973, 6.073, 6.177], [8.116, 2.613, 6.99], [3.692, 1.853, 5.254], [5.417, 2.232, 15.284], [1.71, 4.394, 9.301], [9.042, 3.619, 7.838], [3.614, 4.779, 5.354], [7.008, 1.477, 5.054], [6.606, 5.721, 10.992], [8.846, 6.849, 5.312], [1.443, 5.141, 11.741], [6.122, 8.061, 14.664], [8.65, 8.45, 7.463], [5.913, 5.393, 8.571], [3.284, 0.619, 9.099], [8.572, 7.842, 11.479], [5.884, 1.609, 13.877], [5.74, 6.431, 14.457], [5.487, 5.024, 10.106], [8.769, 7.447, 14.75], [8.902, 3.549, 9.423], [7.038, 2.917, 5.824], [7.788, 9.684, 9.711], [1.665, 5.462, 6.928], [9.713, 2.538, 16.58], [0.563, 5.963, 23.94], [7.012, 6.217, 19.634], [0.342, 4.494, 16.158], [8.203, 7.704, 21.931], [5.483, 0.709, 22.126], [9.738, 2.826, 20.248], [8.248, 2.452, 23.886], [3.081, 10.236, 18.023], [0.558, 2.463, 23.945], [10.333, 0.609, 16.07], [8.372, 8.554, 16.486], [5.69, 5.835, 17.973], [8.008, 8.107, 19.804], [0.556, 9.466, 23.946], [6.955, 4.204, 23.513], [3.156, 7.364, 19.816], [1.496, 8.149, 18.958], [1.671, 3.32, 17.077], [6.74, 8.176, 17.703], [4.036, 9.236, 20.204], [8.203, 4.202, 21.928], [8.247, 9.449, 23.891], [5.482, 4.209, 22.123], [1.705, 7.714, 23.517], [0.233, 0.711, 22.129], [0.29, 6.505, 18.694], [2.953, 7.72, 21.93], [4.65, 2.441, 20.355], [1.804, 0.486, 15.697], [8.203, 0.701, 21.933], [5.482, 7.712, 22.125], [7.438, 2.564, 19.332], [0.282, 2.66, 18.58], [0.23, 7.714, 22.13], [4.367, 2.459, 22.412], [6.954, 7.704, 23.516], [8.171, 10.208, 12.239], [4.366, 5.825, 20.304], [1.703, 0.714, 23.52], [8.252, 5.948, 23.886], [9.618, 2.458, 22.414], [5.591, 0.951, 18.186], [5.806, 2.457, 23.94], [2.999, 9.465, 23.89], [9.222, 7.768, 18.117], [7.254, 4.556, 17.8], [8.27, 4.496, 19.623], [5.1, 9.418, 18.294], [3.31, 4.022, 19.747], [8.28, 0.012, 16.493], [0.272, 0.703, 18.128], [6.287, 1.218, 20.057], [2.954, 4.212, 21.927], [3.004, 5.964, 23.881], [3.001, 2.467, 23.889], [9.62, 5.958, 22.414], [9.926, 4.592, 18.233], [10.414, 9.055, 15.853], [9.513, 6.097, 20.286], [9.616, 9.461, 22.418], [6.952, 0.704, 23.517], [4.191, 7.482, 18.091], [5.81, 5.957, 23.937], [4.371, 5.96, 22.408], [6.64, 9.673, 19.828], [0.232, 4.208, 22.129], [2.059, 2.412, 19.495], [0.912, 6.307, 16.773], [1.708, 4.211, 23.515], [4.366, 9.461, 22.416], [5.805, 9.457, 23.944], [2.953, 0.718, 21.934], [1.587, 10.404, 19.881], [9.548, 9.289, 20.354], [10.232, 1.214, 9.758], [2.273, 8.677, 16.279], [10.127, 8.706, 13.211], [3.606, 8.907, 14.069], [9.49, 1.946, 11.783], [1.204, 4.595, 14.357], [4.731, 9.694, 16.232], [8.967, 4.823, 15.406], [5.083, 2.147, 12.582], [3.438, 1.721, 16.828], [1.934, 5.595, 19.525], [5.744, 0.007, 13.904], [3.833, 7.825, 11.89], [8.748, 5.585, 10.755], [4.421, 4.256, 18.124], [7.087, 5.727, 13.774], [7.289, 2.479, 16.827], [1.354, 7.183, 13.454]]}, "structure_after_r2SCAN": {"cell_angstrom": [10.5, 10.5, 29.0], "elements": "O O Si O O Si O O O O Si Si O Si O O Si Si Si O Si O O O Si Si O O O O Si Si O O O O Si O O O O O Si O Si Si O Si O O O O Si O O O O O O O O Si O Si Si Si O O Si O O O O O Hf O O O O O O Hf Hf Hf Hf O Hf Hf O O O O O O O Hf O Hf O O O O O O Hf O Hf Hf O O Hf O Hf O O O O O Hf Hf Hf O O Hf O O O Hf O O O Hf Hf O O Hf O O O O Hf Hf O O La O La La Pr O O O O O O Pr O O Pr Pr O O La O", "tags": "10011100110111100111001010010100011010000001010000110001011001111111010121122121211112211111222221211221122211222122111111112222111221221211222211111111111111111111", "positions_angstrom": [[6.236, 5.622, 15.735], [4.109, 6.675, 7.183], [1.584, 4.051, 7.706], [6.125, 8.676, 11.381], [3.922, 5.368, 10.306], [2.638, 4.389, 10.613], [2.352, 7.379, 5.43], [8.678, 5.124, 7.323], [1.979, 1.34, 9.24], [7.851, 1.663, 13.693], [1.629, 8.667, 6.15], [5.461, 9.0, 14.435], [10.056, 5.68, 12.937], [1.797, 8.666, 9.455], [3.301, 3.061, 11.25], [1.655, 8.47, 7.776], [7.398, 9.168, 8.239], [9.041, 0.919, 12.844], [7.661, 8.921, 11.177], [4.837, 5.817, 13.33], [3.836, 0.393, 6.008], [2.869, 3.189, 7.238], [10.218, 0.276, 13.767], [0.127, 3.354, 7.542], [1.256, 5.529, 13.114], [7.943, 5.652, 5.959], [7.91, 9.407, 5.139], [0.542, 9.52, 10.102], [6.96, 10.434, 7.319], [2.074, 7.452, 10.446], [5.672, 6.67, 7.603], [6.789, 10.482, 5.698], [5.194, 10.15, 5.458], [3.204, 9.528, 9.557], [5.734, 3.408, 10.305], [5.534, 3.272, 6.364], [8.977, 5.787, 14.233], [0.074, 8.82, 5.662], [6.182, 8.06, 8.298], [6.534, 6.389, 6.271], [7.602, 4.289, 5.087], [2.514, 9.981, 5.756], [3.943, 3.288, 6.008], [4.561, 1.09, 10.136], [9.007, 8.393, 5.865], [4.761, 2.354, 11.093], [3.984, 0.674, 7.613], [2.973, 6.073, 6.177], [8.116, 2.613, 6.99], [3.692, 1.853, 5.254], [5.764, 1.961, 15.204], [1.738, 4.229, 9.298], [9.042, 3.619, 7.838], [3.614, 4.779, 5.354], [7.008, 1.477, 5.054], [6.394, 5.885, 11.008], [8.846, 6.849, 5.312], [1.606, 5.002, 11.644], [6.435, 7.729, 14.171], [8.65, 8.45, 7.463], [5.913, 5.393, 8.571], [3.387, 0.578, 9.124], [8.71, 7.651, 11.325], [6.214, 1.384, 13.782], [6.125, 6.101, 14.203], [5.496, 4.985, 10.068], [9.073, 7.369, 14.566], [8.888, 3.541, 9.423], [7.038, 2.917, 5.824], [7.903, 9.652, 9.678], [1.665, 5.462, 6.928], [10.237, 2.282, 16.33], [1.225, 5.62, 23.736], [7.65, 5.896, 19.41], [0.802, 4.234, 15.992], [8.865, 7.361, 21.727], [6.145, 0.366, 21.922], [10.418, 2.475, 20.052], [8.91, 2.109, 23.681], [3.662, 9.862, 17.8], [1.22, 2.12, 23.741], [10.92, 0.376, 15.819], [9.026, 8.348, 16.38], [6.331, 5.524, 17.754], [8.653, 7.769, 19.635], [1.218, 9.122, 23.742], [7.618, 3.86, 23.309], [3.795, 7.021, 19.617], [2.12, 7.812, 18.805], [2.192, 3.057, 16.798], [7.344, 7.844, 17.454], [4.681, 8.894, 19.982], [8.866, 3.858, 21.723], [8.91, 9.106, 23.687], [6.145, 3.866, 21.919], [2.367, 7.371, 23.313], [0.895, 0.368, 21.925], [0.92, 6.186, 18.537], [3.615, 7.377, 21.726], [5.305, 2.118, 20.151], [2.361, 0.249, 15.461], [8.865, 0.357, 21.729], [6.145, 7.369, 21.921], [8.085, 2.188, 19.152], [0.9, 2.353, 18.354], [0.893, 7.37, 21.926], [5.03, 2.116, 22.208], [7.616, 7.361, 23.312], [8.461, 10.03, 12.135], [5.02, 5.487, 20.101], [2.365, 0.37, 23.316], [8.915, 5.605, 23.682], [10.281, 2.115, 22.21], [6.172, 0.608, 17.989], [6.469, 2.114, 23.736], [3.661, 9.122, 23.686], [9.86, 7.47, 17.963], [7.833, 4.179, 17.632], [8.884, 4.15, 19.426], [5.695, 9.065, 18.053], [3.977, 3.699, 19.549], [8.862, -0.202, 16.37], [0.89, 0.418, 17.865], [6.916, 0.848, 19.85], [3.616, 3.868, 21.723], [3.666, 5.621, 23.677], [3.663, 2.124, 23.684], [10.283, 5.614, 22.21], [10.512, 4.276, 18.06], [10.962, 8.821, 15.651], [10.13, 5.759, 20.097], [10.279, 9.117, 22.213], [7.614, 0.361, 23.313], [4.814, 7.125, 17.897], [6.472, 5.614, 23.733], [5.033, 5.617, 22.204], [7.288, 9.323, 19.598], [0.895, 3.865, 21.925], [2.744, 2.088, 19.149], [1.438, 6.04, 16.597], [2.37, 3.868, 23.311], [5.028, 9.118, 22.211], [6.468, 9.114, 23.739], [3.616, 0.375, 21.729], [2.192, 10.071, 19.661], [10.206, 8.96, 20.158], [10.316, 1.152, 9.71], [2.762, 8.372, 16.053], [10.494, 8.496, 12.777], [3.983, 8.656, 13.875], [9.629, 1.888, 11.719], [1.556, 4.395, 14.168], [5.305, 9.292, 16.004], [9.398, 4.762, 15.338], [5.444, 2.021, 12.504], [3.936, 1.442, 16.726], [2.576, 5.252, 19.315], [6.085, -0.209, 13.7], [4.156, 7.496, 11.831], [8.516, 5.263, 11.101], [5.036, 3.946, 17.901], [7.561, 5.463, 13.478], [7.794, 2.086, 16.657], [1.74, 7.037, 13.36]]}, "notes_on_the_results": {"known_limit": "Where our DFT code holds a lanthanide's 4f shell in the core, it uses pslibrary's PAW files with an added f projector. That projector was set by agreement with VASP, so a repeat in VASP isn't wholly independent. "}, "run_times": ["melt and quench of 2 cells with the learned potential PET-MAD, 64 runs (164 atoms): 2,612 to 6,873 s each on 4 vCPUs (AMD EPYC, Intel Xeon).", "r²SCAN relaxation in our DFT code, 126 runs (164 atoms): 172 to 1,145 s each on 16 vCPUs (AMD EPYC, Intel Xeon).", "HSE06 single point in our DFT code, 4 runs (164 atoms): 485 to 807 s each on 16 vCPUs (AMD EPYC, Intel Xeon)."]}